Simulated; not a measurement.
{"material": "amorphous AlHoO₃ on monolayer MoSe₂", "family": "amorphous insulators on monolayer channels", "design": {"channel": "MoSe2", "host": "Al", "guest": "Ho", "share": 0.5, "nitrogen": 0}, "what": "one periodic stack of amorphous AlHoO₃ and monolayer MoSe₂, with two interfaces", "formula": "Al26Ho26Mo12H8O82Se24", "method": "A stack is periodic, with one perfect trigonal prismatic sheet of 12 formula units between the two faces of a film of the insulator. The film was melted and quenched alone by the learned potential PET-MAD, with every mass set to 25 u, and four hydrogens on each face, which extra anions balance (two H₂O in an oxide). Restraints kept it within 21 Å, the anions apart, and each hydrogen on an anion near its face. That potential, with D3's dispersion, laid the sheet on the film and set the stack's height. Then r²SCAN+rVV10 relaxed its atoms for up to about eight steps at Γ, and r²SCAN at one other k-point lined up the sheet and the film's middle by the potentials at their atoms. The insulator's edges are medians over 6 cells of the glass alone, which PET-MAD quenched and r²SCAN relaxed. They are from PBE0 with 1/ε∞ of exact exchange, in one snapshot of PET-MAD's zero-point and 300 K vibrations. The sheet is cut from the 2H crystal, as r²SCAN+rVV10 relaxes that. Its edges are the free sheet's in HSE06, each moved as spin–orbit coupling moves r²SCAN's. The code is our DFT code, but for the crystal, the spin–orbit shifts and the glass's ε∞, which are VASP's.", "check_against_measurements": {"summary": "This method failed its check, against 20 barriers for holes by photoemission on MoS₂ and WS₂ of one or more layers. A change of insulator was 1.31 eV off (root mean square), where 0.5 was allowed and predicting no change gives 1.28. The values were 1.0 eV off, and the worst, one each of TiO₂ and ZnO, 2.5 eV. Three changes of channel on silica were 0.95 eV off, against 0.57. Six conduction edges by internal photoemission were from 0.4 eV too low to 1.4 eV too high. These figures are from before hydrogen was tethered to the anions in the melt. The channel's gap, which the barrier for electrons subtracts, is unchecked, as are the density, the permittivity and the bonds.", "properties": {}}, "known_limit": "Where our DFT code holds a lanthanide's 4f shell in the core, it uses pslibrary's PAW files with an added f projector. That projector was set by agreement with VASP, so a repeat in VASP isn't wholly independent.", "caveats": ["The barriers rest on the dipoles of the film's faces, which the potential and the assumed amount of hydrogen set, and the standard errors leave that out. The potential feels no long-range field, and nothing keeps a film unpolarised. So a stack's barriers are for the film's middle, between faces whose own can differ by 2 eV. An insulator that is grown on a sheet may meet it quite differently, and its screening of the sheet's gap isn't included.", "A stack has a gap if r²SCAN gives it over 0.3 eV at its one k-point. The others are averaged in, and the mean is unsound if they are the majority.", "The learned potential treated Ho as Y. DFT has Ho with its 4f shell in the core, so the edges leave out any 4f levels.", "By our own rule, a cell is partly crystallised if its cations' strongest Bragg peak is over half a perfect crystal's. Glassy ones have 0.15 to 0.4 of it, and some lie between.", "The hybrid's gaps of these glasses can miss those of real films by about 2 eV either way. Silica's is 9.9 eV against a measured 8.9 (Afanas'ev and Stesmans, 2000).", "The quick quench leaves defects in some films, such as molecules of water, or silicon with under four anions."], "this_stack": {"electron_barrier_ev": 2.398, "hole_barrier_ev": 2.173, "r2scan_gap_at_one_k_point_ev": 1.997}, "mean_of_all_stacks": {"electron_barrier_ev": 2.494, "hole_barrier_ev": 2.077, "percent_with_a_gap": 100.0}, "partly_crystallised": false, "strongest_bragg_peak_of_the_cations": 0.23, "closest_pair_across_without_hydrogen": {"atoms": "Se–O", "angstrom": 2.95}, "hydrogens_on_no_anion": 0, "oxygens_with_two_or_more_hydrogens": 0, "quench_ps": 14.1, "structure_from_learned_potential": {"lattice_angstrom": [[11.46, 0.0, 0.0], [-5.73, 9.924, 0.0], [0.0, 0.0, 27.214]], "sites_fractional": [["Mo", 0.1757, 0.6622, 0.0591], ["Se", 0.84, 0.3293, 0.9967], ["Se", 0.8394, 0.3283, 0.1186], ["Mo", 0.34, 0.9952, 0.0576], ["Se", 0.0101, 0.6624, 0.9992], ["Se", 0.007, 0.6624, 0.1186], ["Mo", 0.173, 0.1619, 0.0571], ["Se", 0.8406, 0.828, 0.9967], ["Se", 0.839, 0.828, 0.1184], ["Mo", 0.3395, 0.4951, 0.0576], ["Se", 0.0058, 0.1621, 0.9966], ["Se", 0.0064, 0.1614, 0.118], ["Mo", 0.5068, 0.829, 0.0578], ["Se", 0.1729, 0.4961, 0.9973], ["Se", 0.1731, 0.4933, 0.119], ["Mo", 0.5047, 0.3273, 0.0568], ["Se", 0.1731, 0.9943, 0.9966], ["Se", 0.1735, 0.9965, 0.1184], ["Mo", 0.6726, 0.6618, 0.0574], ["Se", 0.3388, 0.3289, 0.9962], ["Se", 0.3394, 0.3281, 0.1178], ["Mo", 0.8398, 0.995, 0.0573], ["Se", 0.5064, 0.6624, 0.9967], ["Se", 0.5064, 0.6617, 0.1184], ["Mo", 0.6734, 0.1619, 0.0575], ["Se", 0.3397, 0.8279, 0.9972], ["Se", 0.3418, 0.8305, 0.1192], ["Mo", 0.8396, 0.4946, 0.058], ["Se", 0.5065, 0.1608, 0.9965], ["Se", 0.5065, 0.1628, 0.118], ["Mo", 0.0072, 0.8292, 0.058], ["Se", 0.6733, 0.495, 0.9969], ["Se", 0.67, 0.4935, 0.1173], ["Mo", 0.0062, 0.3284, 0.0576], ["Se", 0.673, 0.995, 0.9966], ["Se", 0.6738, 0.9957, 0.1182], ["O", 0.3639, 0.0457, 0.6809], ["Ho", 0.6105, 0.0884, 0.6666], ["Ho", 0.4104, 0.9642, 0.3459], ["Ho", 0.7725, 0.4749, 0.6835], ["O", 0.4437, 0.0447, 0.4182], ["O", 0.5329, 0.8575, 0.3535], ["O", 0.7727, 0.6549, 0.5367], ["Al", 0.6301, 0.8642, 0.6266], ["O", 0.1052, 0.624, 0.5404], ["O", 0.2749, 0.554, 0.5829], ["Ho", 0.8583, 0.981, 0.702], ["O", 0.6235, 0.5172, 0.6473], ["O", 0.8423, 0.538, 0.3154], ["Al", 0.8985, 0.2331, 0.6129], ["O", 0.1259, 0.252, 0.4257], ["Al", 0.2078, 0.383, 0.4688], ["Al", 0.755, 0.3551, 0.57], ["Al", 0.9964, 0.5766, 0.7637], ["O", 0.8465, 0.8321, 0.4365], ["O", 0.3818, 0.8188, 0.8336], ["Ho", 0.3568, 0.6469, 0.3469], ["O", 0.5032, 0.6945, 0.7739], ["Al", 0.2059, 0.044, 0.5523], ["Al", 0.4378, 0.7126, 0.4712], ["Ho", 0.2823, 0.9404, 0.4673], ["O", 0.8892, 0.7799, 0.8205], ["O", 0.8926, 0.6246, 0.9067], ["O", 0.243, 0.971, 0.8636], ["Ho", 0.3047, 0.5472, 0.7755], ["O", 0.716, 0.9349, 0.845], ["O", 0.0431, 0.9416, 0.581], ["O", 0.3407, 0.7854, 0.4873], ["O", 0.9665, 0.1627, 0.5743], ["O", 0.7564, 0.0088, 0.463], ["O", 0.0892, 0.6926, 0.8248], ["Ho", 0.498, 0.4901, 0.4263], ["O", 0.8596, 0.1065, 0.7647], ["Al", 0.5098, 0.2134, 0.4427], ["O", 0.1971, 0.2102, 0.3222], ["O", 0.4399, 0.2147, 0.7798], ["O", 0.2022, 0.7286, 0.6405], ["O", 0.9743, 0.7572, 0.3691], ["O", 0.0609, 0.0981, 0.6641], ["O", 0.42, 0.1502, 0.4986], ["O", 0.8353, 0.379, 0.514], ["Ho", 0.8398, 0.2221, 0.4597], ["Ho", 0.7512, 0.314, 0.3536], ["O", 0.8042, 0.5863, 0.2141], ["O", 0.8466, 0.5447, 0.7991], ["O", 0.8494, 0.175, 0.6747], ["Al", 0.93, 0.664, 0.8465], ["O", 0.5397, 0.6917, 0.6233], ["O", 0.268, 0.7519, 0.2971], ["Ho", 0.4448, 0.2718, 0.6422], ["Al", 0.4436, 0.5931, 0.5747], ["O", 0.5941, 0.3409, 0.5716], ["Al", 0.1625, 0.2113, 0.7129], ["O", 0.6124, 0.2756, 0.6809], ["O", 0.1663, 0.6365, 0.7403], ["Ho", 0.7872, 0.4979, 0.4618], ["O", 0.2603, 0.0236, 0.3182], ["O", 0.5488, 0.1828, 0.3297], ["Al", 0.1198, 0.0358, 0.3404], ["O", 0.3186, 0.3294, 0.4867], ["O", 0.8045, 0.9227, 0.6183], ["O", 0.5081, 0.7231, 0.53], ["O", 0.5569, 0.0533, 0.7464], ["O", 0.4373, 0.4963, 0.3502], ["Ho", 0.0544, 0.2597, 0.3512], ["O", 0.6364, 0.8934, 0.6917], ["O", 0.038, 0.756, 0.4708], ["O", 0.629, 0.5146, 0.747], ["O", 0.6858, 0.276, 0.4313], ["O", 0.349, 0.5496, 0.7002], ["O", 0.9195, 0.4137, 0.7315], ["O", 0.1062, 0.0949, 0.7637], ["O", 0.7113, 0.7144, 0.3286], ["O", 0.7423, 0.216, 0.5991], ["O", 0.3174, 0.1999, 0.5777], ["Al", 0.8057, 0.6469, 0.3532], ["O", 0.3904, 0.2523, 0.4073], ["Ho", 0.1286, 0.6102, 0.457], ["O", 0.9536, 0.0164, 0.3462], ["O", 0.1037, 0.3289, 0.723], ["O", 0.5802, 0.4481, 0.2798], ["O", 0.0856, 0.4009, 0.4996], ["O", 0.0179, 0.4058, 0.6122], ["Ho", 0.5912, 0.9073, 0.7856], ["Ho", 0.4049, 0.2581, 0.3243], ["O", 0.5716, 0.3942, 0.4776], ["O", 0.8296, 0.5187, 0.6019], ["Ho", 0.7344, 0.8286, 0.4989], ["O", 0.3479, 0.3821, 0.8001], ["Ho", 0.9034, 0.9832, 0.8232], ["Al", 0.9792, 0.0387, 0.6049], ["Al", 0.2425, 0.8454, 0.824], ["Ho", 0.7445, 0.9137, 0.3811], ["O", 0.4679, 0.6436, 0.2731], ["Al", 0.0022, 0.8496, 0.4245], ["Al", 0.8086, 0.6684, 0.7674], ["O", 0.533, 0.9324, 0.6064], ["Ho", 0.1728, 0.5319, 0.6689], ["O", 0.3433, 0.2996, 0.7058], ["O", 0.9474, 0.6758, 0.7224], ["Al", 0.6638, 0.5258, 0.5826], ["O", 0.237, 0.907, 0.5512], ["Al", 0.1062, 0.4775, 0.5579], ["O", 0.1357, 0.48, 0.34], ["Ho", 0.1753, 0.832, 0.6992], ["O", 0.1448, 0.0072, 0.4056], ["O", 0.6956, 0.5268, 0.3958], ["O", 0.2746, 0.9355, 0.7694], ["Ho", 0.5706, 0.6528, 0.7012], ["Ho", 0.066, 0.6302, 0.3414], ["Al", 0.9262, 0.2617, 0.7309], ["Ho", 0.996, 0.7306, 0.5555], ["O", 0.9476, 0.4967, 0.4114], ["Al", 0.5616, 0.5809, 0.3042], ["Al", 0.4217, 0.0797, 0.7437], ["Al", 0.2242, 0.1692, 0.4429], ["Al", 0.7399, 0.4737, 0.2616], ["O", 0.846, 0.1976, 0.3773], ["Al", 0.4632, 0.3708, 0.7586], ["O", 0.7829, 0.7889, 0.7356], ["O", 0.3117, 0.5513, 0.4453], ["Al", 0.445, 0.3086, 0.528], ["O", 0.0794, 0.1203, 0.8717], ["O", 0.1587, 0.0508, 0.4921], ["O", 0.5762, 0.7228, 0.4389], ["Ho", 0.3334, 0.7949, 0.5728], ["Ho", 0.2502, 0.1604, 0.8214], ["O", 0.2341, 0.7431, 0.3931], ["O", 0.49, 0.4761, 0.5608], ["O", 0.7581, 0.3282, 0.2627], ["H", 0.276, 0.7471, 0.262], ["H", 0.8834, 0.6025, 0.1965], ["H", 0.5162, 0.7267, 0.2552], ["H", 0.6901, 0.2442, 0.2491], ["H", 0.8136, 0.6215, 0.9199], ["H", 0.4079, 0.8122, 0.8667], ["H", 0.0686, 0.1392, 0.9055], ["H", 0.2211, 0.9575, 0.898]]}, "structure_after_r2scan": {"lattice_angstrom": [[11.46, 0.0, 0.0], [-5.73, 9.924, 0.0], [0.0, 0.0, 27.214]], "sites_fractional": [["Mo", 0.1837, 0.6003, 0.0595], ["Se", 0.8499, 0.2674, 0.9976], ["Se", 0.8493, 0.2671, 0.12], ["Mo", 0.3497, 0.9336, 0.0583], ["Se", 0.0184, 0.6002, 0.9984], ["Se", 0.0159, 0.6004, 0.1201], ["Mo", 0.1831, 0.1004, 0.0582], ["Se", 0.8497, 0.7682, 0.9979], ["Se", 0.8494, 0.7678, 0.1196], ["Mo", 0.3498, 0.4336, 0.0587], ["Se", 0.0157, 0.1011, 0.9978], ["Se", 0.0169, 0.1006, 0.1196], ["Mo", 0.5169, 0.7672, 0.0589], ["Se", 0.1832, 0.4344, 0.9979], ["Se", 0.1835, 0.4332, 0.1203], ["Mo", 0.5158, 0.2664, 0.0577], ["Se", 0.1822, 0.9327, 0.9972], ["Se", 0.1831, 0.934, 0.1194], ["Mo", 0.6832, 0.6004, 0.0588], ["Se", 0.3491, 0.2673, 0.997], ["Se", 0.35, 0.2664, 0.1193], ["Mo", 0.8492, 0.9341, 0.0587], ["Se", 0.5166, 0.6006, 0.9978], ["Se", 0.5169, 0.6, 0.12], ["Mo", 0.6832, 0.1004, 0.0586], ["Se", 0.3495, 0.766, 0.9979], ["Se", 0.3506, 0.7682, 0.1201], ["Mo", 0.8497, 0.4336, 0.0588], ["Se", 0.5166, 0.0995, 0.9971], ["Se", 0.5161, 0.1007, 0.1192], ["Mo", 0.0159, 0.7668, 0.0586], ["Se", 0.6838, 0.4342, 0.9974], ["Se", 0.6809, 0.4316, 0.1192], ["Mo", 0.0164, 0.2678, 0.0589], ["Se", 0.6826, 0.9335, 0.9975], ["Se", 0.6832, 0.9341, 0.12], ["O", 0.3653, 0.0656, 0.6789], ["Ho", 0.6109, 0.1056, 0.6652], ["Ho", 0.4065, 0.9791, 0.3475], ["Ho", 0.7703, 0.4936, 0.6824], ["O", 0.4381, 0.0579, 0.419], ["O", 0.526, 0.8695, 0.356], ["O", 0.7707, 0.67, 0.5353], ["Al", 0.6284, 0.8807, 0.6254], ["O", 0.1026, 0.6412, 0.5405], ["O", 0.2735, 0.5723, 0.5823], ["Ho", 0.8554, 0.9988, 0.7004], ["O", 0.6206, 0.5322, 0.6469], ["O", 0.8411, 0.5558, 0.3145], ["Al", 0.8972, 0.2491, 0.6115], ["O", 0.1232, 0.2676, 0.4257], ["Al", 0.2052, 0.4001, 0.4681], ["Al", 0.754, 0.372, 0.5696], ["Al", 0.9979, 0.595, 0.7616], ["O", 0.8376, 0.8385, 0.4362], ["O", 0.3908, 0.8499, 0.8317], ["Ho", 0.3495, 0.6594, 0.35], ["O", 0.496, 0.7076, 0.7712], ["Al", 0.2053, 0.0597, 0.553], ["Al", 0.4335, 0.728, 0.4703], ["Ho", 0.2765, 0.954, 0.4676], ["O", 0.8907, 0.7951, 0.821], ["O", 0.9032, 0.6362, 0.9065], ["O", 0.2407, 0.9905, 0.8602], ["Ho", 0.2992, 0.5565, 0.7709], ["O", 0.7151, 0.9476, 0.8407], ["O", 0.0426, 0.9555, 0.5822], ["O", 0.3351, 0.7994, 0.4869], ["O", 0.9667, 0.1792, 0.5734], ["O", 0.7523, 0.0205, 0.4611], ["O", 0.0936, 0.7113, 0.8228], ["Ho", 0.4937, 0.5028, 0.4265], ["O", 0.8635, 0.1245, 0.7626], ["Al", 0.5051, 0.2275, 0.4429], ["O", 0.1921, 0.2248, 0.3237], ["O", 0.4392, 0.2309, 0.7781], ["O", 0.2066, 0.7464, 0.6395], ["O", 0.9701, 0.7716, 0.3693], ["O", 0.058, 0.1152, 0.6636], ["O", 0.4138, 0.1647, 0.4986], ["O", 0.8333, 0.3964, 0.5131], ["Ho", 0.831, 0.2346, 0.459], ["Ho", 0.7493, 0.3363, 0.3555], ["O", 0.7974, 0.5912, 0.2124], ["O", 0.8495, 0.5636, 0.7977], ["O", 0.8477, 0.1917, 0.6734], ["Al", 0.9348, 0.6803, 0.8458], ["O", 0.5419, 0.7085, 0.622], ["O", 0.2647, 0.7656, 0.2996], ["Ho", 0.4457, 0.2874, 0.6417], ["Al", 0.4422, 0.6102, 0.574], ["O", 0.5928, 0.358, 0.5709], ["Al", 0.1632, 0.2293, 0.7114], ["O", 0.6156, 0.2935, 0.679], ["O", 0.167, 0.6527, 0.7376], ["Ho", 0.7827, 0.5136, 0.4623], ["O", 0.2565, 0.0395, 0.3202], ["O", 0.5434, 0.1961, 0.332], ["Al", 0.1147, 0.0512, 0.3421], ["O", 0.3165, 0.347, 0.4861], ["O", 0.8034, 0.9412, 0.6179], ["O", 0.5048, 0.7401, 0.5291], ["O", 0.5561, 0.0682, 0.7438], ["O", 0.4303, 0.5086, 0.3516], ["Ho", 0.0496, 0.275, 0.3526], ["O", 0.6349, 0.908, 0.6909], ["O", 0.0343, 0.7709, 0.4712], ["O", 0.6302, 0.533, 0.7458], ["O", 0.6814, 0.2905, 0.4319], ["O", 0.3497, 0.5661, 0.6966], ["O", 0.9197, 0.4315, 0.73], ["O", 0.1096, 0.1145, 0.7624], ["O", 0.7049, 0.7272, 0.3303], ["O", 0.7409, 0.2311, 0.5975], ["O", 0.3164, 0.2165, 0.578], ["Al", 0.8015, 0.6604, 0.3537], ["O", 0.3861, 0.2669, 0.4075], ["Ho", 0.1222, 0.625, 0.4576], ["O", 0.9476, 0.0312, 0.3481], ["O", 0.1063, 0.3492, 0.7215], ["O", 0.5737, 0.4619, 0.2811], ["O", 0.0842, 0.4203, 0.4987], ["O", 0.0164, 0.4218, 0.6114], ["Ho", 0.5887, 0.9201, 0.7824], ["Ho", 0.3984, 0.2703, 0.326], ["O", 0.5682, 0.4082, 0.4772], ["O", 0.8278, 0.536, 0.6017], ["Ho", 0.7275, 0.8405, 0.498], ["O", 0.3473, 0.3993, 0.7977], ["Ho", 0.9019, 0.9955, 0.8191], ["Al", 0.9785, 0.0548, 0.6042], ["Al", 0.2455, 0.8657, 0.8219], ["Ho", 0.7365, 0.9214, 0.3823], ["O", 0.4615, 0.6608, 0.2763], ["Al", 0.9963, 0.8626, 0.4247], ["Al", 0.8099, 0.6872, 0.7671], ["O", 0.53, 0.9483, 0.6059], ["Ho", 0.1729, 0.5502, 0.6666], ["O", 0.3444, 0.3174, 0.7041], ["O", 0.9496, 0.696, 0.7207], ["Al", 0.6616, 0.5427, 0.582], ["O", 0.2349, 0.9217, 0.5506], ["Al", 0.1044, 0.495, 0.5573], ["O", 0.1311, 0.495, 0.3427], ["Ho", 0.1767, 0.8479, 0.6973], ["O", 0.1394, 0.0213, 0.4069], ["O", 0.6896, 0.5337, 0.3944], ["O", 0.2754, 0.9506, 0.7664], ["Ho", 0.57, 0.6698, 0.7], ["Ho", 0.0628, 0.6451, 0.343], ["Al", 0.9274, 0.28, 0.7291], ["Ho", 0.9942, 0.7476, 0.5544], ["O", 0.942, 0.5163, 0.4112], ["Al", 0.5541, 0.5942, 0.3059], ["Al", 0.4219, 0.0964, 0.7419], ["Al", 0.2201, 0.1841, 0.4441], ["Al", 0.7322, 0.4854, 0.2624], ["O", 0.8461, 0.2236, 0.3788], ["Al", 0.4636, 0.3875, 0.7569], ["O", 0.7829, 0.8106, 0.7375], ["O", 0.3089, 0.5677, 0.4435], ["Al", 0.4423, 0.3248, 0.5281], ["O", 0.0743, 0.134, 0.8676], ["O", 0.1539, 0.0664, 0.4934], ["O", 0.5727, 0.735, 0.439], ["Ho", 0.3325, 0.8108, 0.5716], ["Ho", 0.2501, 0.1804, 0.8195], ["O", 0.2282, 0.7573, 0.3942], ["O", 0.4885, 0.4934, 0.5597], ["O", 0.7365, 0.3327, 0.2657], ["H", 0.2745, 0.7592, 0.2647], ["H", 0.8935, 0.6439, 0.2098], ["H", 0.512, 0.749, 0.262], ["H", 0.6497, 0.2501, 0.268], ["H", 0.811, 0.5965, 0.9168], ["H", 0.4163, 0.8377, 0.8641], ["H", 0.0635, 0.1473, 0.9019], ["H", 0.2136, 0.9738, 0.8942]]}, "definitions": "The barrier for holes is the channel's valence edge less the insulator's, and that for electrons is the insulator's conduction edge less the channel's. By our own rule, the glass's valence edge passes over one filled level for every 20 anions, which in oxides usually puts it 0.2 to 0.7 eV under the highest, and with nitrogen can put it further. Its conduction edge passes over up to as many empty levels that are spread over fewer than ten atoms.", "run_times": ["r²SCAN and HSE06 on the channel in our DFT code, 2 runs (3 to 12 atoms): 10 to 58 s each on 16 vCPUs (AMD EPYC).", "melt, quench and vibrations of the glass with PET-MAD, 6 runs (110 atoms): 1,949 to 2,790 s each on 4 vCPUs (AMD EPYC).", "r²SCAN relaxation of the glass in our DFT code, 6 runs (110 atoms): 90 to 721 s each on 16 vCPUs (AMD EPYC, Intel Xeon).", "levels of the glass in our DFT code, once with HSE06 and twice with dielectric-dependent PBE0, 6 runs (110 atoms): 188 to 344 s each on 16 vCPUs (AMD EPYC).", "melt and quench of the film with PET-MAD, 16 runs (142 atoms): 1,710 to 2,737 s each on 4 vCPUs (AMD EPYC).", "relaxation of the sheet on the film with PET-MAD and D3, 16 runs (178 atoms): 414 to 959 s each on 4 vCPUs (AMD EPYC).", "r²SCAN+rVV10 relaxation of the stack in our DFT code, 16 runs (178 atoms): 90 to 227 s each on 16 vCPUs (AMD EPYC, Intel Xeon)."]}